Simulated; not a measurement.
{"title": "Surface group's replacement, on amorphous Si₂N₂O with 1.7 NH₂, 3.4 OH and 3.4 NH per nm²: H₂O replaces a surface NH₂ with OH, releasing NH₃", "sort": "surface group's replacement", "process": "Steps of this sort occur in a surface's treatment before or during atomic layer deposition. These molecules and this surface are one of many combinations that were calculated for comparison, and need not be a working process.", "equation": "NH₂* + H₂O → OH* + NH₃", "notation": "A star marks what is bound to the surface.", "surface": "amorphous Si₂N₂O with 1.7 NH₂, 3.4 OH and 3.4 NH per nm²", "molecules": ["H₂O, water", "NH₃, ammonia"], "series": [{"series": "on several surfaces: H₂O replaces a surface NH₂ with OH, releasing NH₃", "what_changes": "the surface", "here": "amorphous Si₂N₂O with 1.7 NH₂, 3.4 OH and 3.4 NH per nm²"}, {"series": "on amorphous Si₂N₂O with 1.7 NH₂, 3.4 OH and 3.4 NH per nm²: HY replaces a surface NH₂ with Y, releasing NH₃", "what_changes": "the molecule HY", "here": "H₂O"}], "method": {"slab": "The slab was cut from a glass that learned NEP potentials quenched from the melt, and that r²SCAN+rVV10 relaxed to zero stress. Its lower part is held, and the cut bonds there are capped with H. The learned PET-MAD-S 1.6 annealed both the glass and the slab's top, and r²SCAN+rVV10 then chose among several forms. This is one patch of 1.2 nm² of one glass, whose sites differ from each other and from other patches'. Its top has tetrahedra that share an edge, which may be unusually reactive. For this record DFT relaxed all but the 43 held atoms of the slab's 115 (Si₃₅N₃₈H₂₄O₁₈), in a periodic cell of 10.92 by 10.79 Å at 90° (1.18 nm²) that is 25 Å high. Any DFT that went into making the slab beforehand, as for its lattice constants, was done in our DFT code, another plane-wave PAW code.", "dft": "Plane-wave PAW DFT in VASP 6.6.1, with a cutoff of 500 eV, the Γ point alone, Gaussian smearing of 0.01 eV and a dipole correction. Each gas is one molecule in a box, at the same cutoff. The PAW datasets are VASP's H_GW, N_GW_new, O_GW_new and Si, whose projectors are applied in real space on slabs. Structures were converged on r²SCAN+rVV10's own forces, to 0.03 eV/Å unless a doubt says otherwise, by our optimiser, in which a learned potential only chooses the next point. Each energy is then a single point from a fresh start, with its total moment held at a whole number. Where a closed shell on a slab had orbitals that polarise easily, or a narrow gap, a start with opposed moments was tried too, and a triplet if that won, if the gap was narrow or, in r²SCAN+rVV10, if one atom had filled and empty levels close together. A molecule with a small gap was tried at other total moments. Other methods began from r²SCAN+rVV10's moments, and on a slab kept an open shell's total. The lowest state is given, and that search can miss a lower one. The values in HSE06-D3(BJ), rev-vdW-DF2 and RPBE are such single points on r²SCAN+rVV10's structures, and not those methods' own minima or saddles. RPBE has no dispersion term, so can put a state that dispersion binds, as it does a large adsorbed molecule, far too high. Short launches in RPBE start each run, seed its spins, and print the charges of r²SCAN+rVV10's orbitals, which they then hold still. Their energies and forces, of which VASP can warn, aren't used.", "search": "Paths were searched with the potential PET-MAD (PET-MAD-S 1.6, learned from r²SCAN without spin), with D3(BJ) added. From 2 choices of reacting atoms it relaxed 224 poses with the bonds half made, tried to climb from 32 of them to saddles, and drove the bonds from 20 other starts, and found 52 paths, repeats included. A second learned potential made 149 further searches for saddles and relaxed 200 poses of the adsorbed gas. 9 of the lowest paths were then tried in DFT. The record gives one that runs downhill from the gas if there is one, and otherwise the lowest, preferring those without side reactions. Each saddle has a negative curvature in DFT, and was followed down on both sides. A lower path, or another reaction altogether, may exist. Any barrier between the gas and the path's start wasn't searched for in DFT.", "zero_point_terms": "They are harmonic, from the vibrations of 11 atoms at and around the reacting bonds, with all the others held. Each is for r²SCAN+rVV10's own states, and needn't suit a method whose value is between others. DFT's are from central differences of 0.03 Å, which soften the turning of an X–H, so that a free H₂'s or HF's reads up to about 200i cm⁻¹. "}, "known_errors": ["This sort of step hasn't been checked against measurements. Where 17 of our saddles' energies from the gas were set against experiments, mostly for small molecules on silicon and metals, r²SCAN+rVV10 was off by 0.38 eV on average (70% of their mean size), and too low in 16. On the same structures the error was 0.30 eV (55%) in rev-vdW-DF2, 0.28 eV (51%) in RPBE. These checks, and any counts of repeated searches, are from calculations in our DFT code, another code. On our DFT code's structures for 81 cases, VASP's barriers and energies differed from that code's by a mean 0.016 eV in r²SCAN+rVV10 (1.4% of their mean size), by 0.009 eV or less in HSE06-D3(BJ) and RPBE (under 1%), and by 0.031 eV in rev-vdW-DF2 (3%). In the 38 quickest of 64 cases that were repeated whole, r²SCAN+rVV10's values differed by a median 0.013 eV (1%). But three of those searches ended with another path or site, and had values up to fourfold, or 1.5 eV, apart.", "In 97 random steps of this kind, searched with one potential, a second search with twice the tries found a path more than 0.1 eV lower, or one with no barrier, in 16, where barriers averaged 0.9 eV. Three slower ones hadn't ended, and neither search can find a mechanism that wasn't among its routes.", "In our DFT code, a finer k-mesh moved barriers and reaction energies by under 0.01 eV on average (under 1%), and by 0.17 eV at most.", "Energies are electronic ones, extrapolated to no smearing, with no zero-point, thermal or entropy terms and no spin–orbit coupling. They hold for this slab and coverage, and the slab's size wasn't varied for this case."], "reacting_bonds": {"site_and_mechanism": "in place of an NH₂ bonded to one Si, with the molecule's hydrogen going straight to the NH₂", "bonds_to_form": ["H117–N106", "Si76–O116"], "bonds_to_break": ["O116–H117"], "bonds_free_to_break_or_stay": ["Si76–N106"]}, "outcome": "One saddle was found on the path.", "values": [{"quantity": "barrier", "definition": "The energy of the saddle less that of the adsorbed complex. The path itself starts 0.16 eV above the latter, and no barrier between those two was calculated.", "eV": {"r²SCAN+rVV10": 1.23, "HSE06-D3(BJ)": 1.32, "rev-vdW-DF2": 1.15, "RPBE": 1.25}, "agreement": "The slab's 3 methods with dispersion span 0.17 eV, or 14% of r²SCAN+rVV10's value.", "zero_point_term_to_add_eV": {"r²SCAN+rVV10": -0.1}}, {"quantity": "saddle's energy from the gas", "definition": "The energy of the saddle less that of the reactants apart. It's negative where the saddle lies below the gas's level.", "eV": {"r²SCAN+rVV10": 0.31, "HSE06-D3(BJ)": 0.45, "rev-vdW-DF2": 0.32, "RPBE": 0.97}, "agreement": "The slab's 3 methods with dispersion agree on the sign, and span 0.14 eV, or 45% of r²SCAN+rVV10's value. RPBE, without dispersion, has the same sign as r²SCAN+rVV10.", "zero_point_term_to_add_eV": {"r²SCAN+rVV10": 0.04}}, {"quantity": "reverse barrier", "definition": "The energy of the saddle less that of the path's end.", "eV": {"r²SCAN+rVV10": 0.83, "HSE06-D3(BJ)": 0.85, "rev-vdW-DF2": 0.79, "RPBE": 0.7}, "agreement": "The slab's 3 methods with dispersion span 0.06 eV, or 7% of r²SCAN+rVV10's value.", "zero_point_term_to_add_eV": {"r²SCAN+rVV10": -0.15}}, {"quantity": "adsorption energy", "definition": "The energy of the adsorbed complex less that of the reactants apart. It's negative where the gas binds, before it reacts. Only places near the reacting sites were searched.", "eV": {"r²SCAN+rVV10": -0.92, "HSE06-D3(BJ)": -0.86, "rev-vdW-DF2": -0.83, "RPBE": -0.28}, "agreement": "The slab's 3 methods with dispersion agree on the sign, and span 0.09 eV, or 10% of r²SCAN+rVV10's value. RPBE, without dispersion, has the same sign as r²SCAN+rVV10.", "zero_point_term_to_add_eV": {"r²SCAN+rVV10": 0.13}}, {"quantity": "reaction energy", "definition": "The energy of the products apart less that of the reactants apart. It's negative where the step releases energy. The surface after was relaxed from this path's end, and may not be in its lowest form.", "eV": {"r²SCAN+rVV10": -0.29, "HSE06-D3(BJ)": -0.22, "rev-vdW-DF2": -0.23, "RPBE": -0.24}, "agreement": "The slab's 3 methods with dispersion agree on the sign, and span 0.07 eV, or 24% of r²SCAN+rVV10's value. RPBE, without dispersion, has the same sign as r²SCAN+rVV10.", "zero_point_term_to_add_eV": {"r²SCAN+rVV10": 0.04}}, {"quantity": "reaction energy to the lowest product found", "definition": "The same equation's energy, to the lowest product of a separate search over sites and conformers, which a learned potential proposed and DFT relaxed. No path to that product was calculated. This case's series take this value. Its route or site, before it relaxed: in place of an NH₂ bonded to one Si, with the molecule's hydrogen going straight to the NH₂. In it Si84 is bonded to O78, O74, O116 and N77; O116 is bonded to H118 and Si84.", "eV": {"r²SCAN+rVV10": -0.5, "HSE06-D3(BJ)": -0.45, "rev-vdW-DF2": -0.45, "RPBE": -0.48}, "agreement": "The slab's 3 methods with dispersion agree on the sign, and span 0.05 eV, or 10% of r²SCAN+rVV10's value. RPBE, without dispersion, has the same sign as r²SCAN+rVV10."}, {"quantity": "reaction energy before anything leaves", "definition": "The energy of the path's end less that of the reactants apart.", "eV": {"r²SCAN+rVV10": -0.52, "HSE06-D3(BJ)": -0.39, "rev-vdW-DF2": -0.47, "RPBE": 0.27}, "agreement": "The slab's 3 methods with dispersion agree on the sign, and span 0.13 eV, or 25% of r²SCAN+rVV10's value. RPBE, without dispersion, has the opposite sign to r²SCAN+rVV10.", "zero_point_term_to_add_eV": {"r²SCAN+rVV10": 0.19}}, {"quantity": "desorption energy of what leaves", "definition": "The energy of the products apart less that of the path's end. It includes the surface's relaxation afterwards, and no barrier to it was searched for.", "eV": {"r²SCAN+rVV10": 0.23, "HSE06-D3(BJ)": 0.17, "rev-vdW-DF2": 0.24, "RPBE": -0.5}, "agreement": "The slab's 3 methods with dispersion agree on the sign, and span 0.07 eV, or 30% of r²SCAN+rVV10's value. RPBE, without dispersion, has the opposite sign to r²SCAN+rVV10.", "zero_point_term_to_add_eV": {"r²SCAN+rVV10": -0.15}}], "rate_constants": {"about": "log₁₀ of rates in s⁻¹ over one saddle at one site, by harmonic transition-state theory. Each takes its method's energies, and r²SCAN+rVV10's quantum vibrations of the atoms that the zero-point terms cover, with those under 50 cm⁻¹ raised to that. The spread is that of the methods with dispersion. It isn't the whole error, since tunnelling, other paths, anharmonic motion and the other atoms' entropy are left out. None is given where a barrier is too low for the theory, or from a molecule that the method binds by under 3kT. They haven't been checked against measurements, and aren't rates of growth or etching.", "tables": [{"of": "From the gas over the saddle. It's for a free site and an ideal gas at 1 Torr, and holds while adsorbed molecules mostly desorb again. None is given where they would mostly fill the site.", "rates": [{"celsius": 100, "log10_per_second": {"r²SCAN+rVV10": null, "HSE06-D3(BJ)": -4.6, "rev-vdW-DF2": -2.8, "RPBE": -11.5}}, {"celsius": 200, "log10_per_second": {"r²SCAN+rVV10": -1.8, "HSE06-D3(BJ)": -3.3, "rev-vdW-DF2": -1.9, "RPBE": -8.8}, "spread_in_decades": 1.5}, {"celsius": 300, "log10_per_second": {"r²SCAN+rVV10": -1.2, "HSE06-D3(BJ)": -2.5, "rev-vdW-DF2": -1.3, "RPBE": -7.0}, "spread_in_decades": 1.3}, {"celsius": 400, "log10_per_second": {"r²SCAN+rVV10": -0.8, "HSE06-D3(BJ)": -1.9, "rev-vdW-DF2": -0.9, "RPBE": -5.7}, "spread_in_decades": 1.1}]}, {"of": "From the adsorbed complex over the saddle. The molecule can desorb instead, so this doesn't rank gases by how readily they react.", "rates": [{"celsius": 100, "log10_per_second": {"r²SCAN+rVV10": -2.7, "HSE06-D3(BJ)": -3.9, "rev-vdW-DF2": -1.6, "RPBE": -3.0}, "spread_in_decades": 2.3}, {"celsius": 200, "log10_per_second": {"r²SCAN+rVV10": 0.5, "HSE06-D3(BJ)": -0.4, "rev-vdW-DF2": 1.4, "RPBE": 0.3}, "spread_in_decades": 1.8}, {"celsius": 300, "log10_per_second": {"r²SCAN+rVV10": 2.6, "HSE06-D3(BJ)": 1.9, "rev-vdW-DF2": 3.4, "RPBE": 2.5}, "spread_in_decades": 1.5}, {"celsius": 400, "log10_per_second": {"r²SCAN+rVV10": 4.1, "HSE06-D3(BJ)": 3.5, "rev-vdW-DF2": 4.7, "RPBE": null}, "spread_in_decades": 1.2}]}]}, "notes": ["HSE06-D3(BJ)'s exact exchange is on VASP's coarser grid (PRECFOCK = Fast). "], "states": {"about": "All of these are r²SCAN+rVV10's, unless a key names another method. An atom's number is its place in the cell, and a bonded neighbour is any atom within about 1.3 times the sum of the covalent radii, which at a saddle can be a mere contact. Energies count from the surface before the step, with any arriving gas far away. An imaginary wavenumber is from DFT's curvature along a direction that the optimiser's model gave, so its size is roughly a lower limit. Stiff vibrations are the harmonic ones above 1300 cm⁻¹, of the atoms around the reacting bonds alone. A slab's gap and edges are those of the whole thin slab at its k-points, surface states and underside included, so they aren't the material's own. Where a molecule has no bound empty level, its LUMO is a state of its box. The dipole is the whole cell's, and is positive where its positive end is on top. Bader's charges are left out where their basins were doubtful, and on a slab with covalent bonds between like atoms, where their signs can mislead. Hirshfeld's are on another scale, and are usually several times smaller. ", "in_order": [{"state": "the surface before the step", "is": "a minimum", "lengths_Å": {"Si76–N106": 1.7}, "stiff_vibrations_per_cm": [1577, 3510, 3598], "bonded_neighbours_Å": {"Si76": "O78 1.63, N106 1.70, N61 1.77, N70 1.77, Si57 2.39", "N106": "H107 1.01, H108 1.01, Si76 1.70"}, "hirshfeld_charges_e": {"Si76": 0.52, "N106": -0.29}, "gap_eV": {"r²SCAN+rVV10": 4.44, "HSE06-D3(BJ)": 5.2}, "band_edges_from_the_vacuum_eV": {"r²SCAN+rVV10": {"highest_filled": -5.59, "lowest_empty": -1.15}, "HSE06-D3(BJ)": {"highest_filled": -6.25, "lowest_empty": -1.06}}, "dipole_e_Å": -0.11}, {"state": "the arriving gas", "is": "a molecule of H₂O", "lengths_Å": {"O116–H117": 0.96}, "stiff_vibrations_per_cm": [1629, 3778, 3882], "bonded_neighbours_Å": {"O116": "H117 0.96, H118 0.96", "H117": "O116 0.96"}, "hirshfeld_charges_e": {"O116": -0.31, "H117": 0.15}, "homo_lumo_gap_eV": {"r²SCAN+rVV10": 7.19, "HSE06-D3(BJ)": 7.95}}, {"state": "the adsorbed complex", "is": "a minimum off the path, the lowest that was found with the gas whole, which may lie at another site", "energy_eV": -0.92, "lengths_Å": {"O116–H117": 0.98, "O116–H110": 1.67, "O116–H105": 1.82}, "stiff_vibrations_per_cm": [1564, 1675, 3421, 3485, 3542, 3579], "bonded_neighbours_Å": {"H105": "O104 0.98", "H110": "O109 0.99", "O116": "H118 0.98, H117 0.98", "H117": "O116 0.98"}, "hirshfeld_charges_e": {"H105": 0.12, "H110": 0.11, "O116": -0.21, "H117": 0.13}, "gap_eV": {"r²SCAN+rVV10": 4.5, "HSE06-D3(BJ)": 5.29}, "dipole_e_Å": -0.21}, {"state": "the path's start", "is": "a minimum", "energy_eV": -0.76, "lengths_Å": {"H117–N106": 1.94, "Si76–O116": 3.77, "O116–H117": 0.98, "Si76–N106": 1.71}}, {"state": "the saddle", "is": "a saddle", "energy_eV": 0.31, "lengths_Å": {"H117–N106": 1.25, "Si76–O116": 2.12, "O116–H117": 1.27, "Si76–N106": 1.82}, "angles_deg": {"O116–H117–N106": 135, "Si76–N106–H117": 82, "H117–O116–Si76": 70, "N106–Si76–O116": 72}, "imaginary_wavenumber_per_cm": 1057, "stiff_vibrations_per_cm": [1537, 1654, 1798, 3426, 3459, 3522], "bonded_neighbours_Å": {"Si76": "O78 1.64, O116 2.12, N61 1.76, N106 1.82, N70 1.86, Si57 2.45", "N106": "H107 1.02, H108 1.02, H117 1.25, Si76 1.82", "O116": "H118 0.98, Si76 2.12", "H117": "N106 1.25"}, "hirshfeld_charges_e": {"Si76": 0.52, "N106": -0.2, "O116": -0.26, "H117": 0.1}, "gap_eV": {"r²SCAN+rVV10": 4.32, "HSE06-D3(BJ)": 4.98}, "dipole_e_Å": 0.04}, {"state": "the path's end", "is": "a minimum", "energy_eV": -0.52, "lengths_Å": {"H117–N106": 1.03, "Si76–O116": 1.72, "O116–H117": 2.53, "Si76–N106": 1.94}, "stiff_vibrations_per_cm": [1383, 1628, 1647, 3186, 3393, 3466, 3514], "bonded_neighbours_Å": {"Si76": "O78 1.68, O116 1.72, N61 1.76, N106 1.94, N70 2.02, Si57 2.53", "N106": "H107 1.02, H117 1.03, H108 1.03, Si76 1.94", "O116": "H118 0.98, Si76 1.72", "H117": "N106 1.03"}, "hirshfeld_charges_e": {"Si76": 0.52, "N106": -0.13, "O116": -0.31, "H117": 0.14}, "gap_eV": {"r²SCAN+rVV10": 4.19, "HSE06-D3(BJ)": 4.84}, "dipole_e_Å": 0.18}, {"state": "the surface after the step", "is": "a minimum", "lengths_Å": {"Si76–O116": 1.62}, "stiff_vibrations_per_cm": [3663], "bonded_neighbours_Å": {"Si76": "O116 1.62, O78 1.64, N61 1.76, N70 1.76, Si57 2.39", "O116": "H118 0.97, Si76 1.62"}, "hirshfeld_charges_e": {"Si76": 0.54, "O116": -0.29}, "gap_eV": {"r²SCAN+rVV10": 4.36, "HSE06-D3(BJ)": 5.11}, "band_edges_from_the_vacuum_eV": {"r²SCAN+rVV10": {"highest_filled": -5.77, "lowest_empty": -1.41}, "HSE06-D3(BJ)": {"highest_filled": -6.44, "lowest_empty": -1.33}}, "dipole_e_Å": -0.22}, {"state": "the leaving gas", "is": "a molecule of NH₃", "lengths_Å": {"H117–N106": 1.01}, "stiff_vibrations_per_cm": [1664, 1666, 3453, 3575, 3577], "bonded_neighbours_Å": {"N106": "H108 1.01, H117 1.01, H107 1.01", "H117": "N106 1.01"}, "hirshfeld_charges_e": {"N106": -0.3, "H117": 0.1}, "homo_lumo_gap_eV": {"r²SCAN+rVV10": 6.2, "HSE06-D3(BJ)": 6.75}}]}, "structures": {"about": "Positions in Å of the reacting groups and the atoms that hold them, with the vacuum along +z. The slab is periodic in its plane, so two bonded atoms may be printed a cell apart. The minima and saddles are r²SCAN+rVV10's.", "the path's start": "Si57 7.99 6.41 13.04; N61 8.97 5.16 13.78; N70 6.85 6.46 14.28; Si76 7.70 5.09 15.01; O78 6.76 3.76 15.01; N106 8.33 5.29 16.58; H107 7.66 5.36 17.34; H108 8.99 6.05 16.67; O116 8.95 2.68 17.62; H117 8.98 3.58 17.24; H118 8.02 2.41 17.47", "the saddle": "Si57 7.99 6.40 13.06; N61 8.99 5.16 13.81; N70 6.86 6.44 14.30; Si76 7.75 4.98 15.04; O78 6.57 3.84 14.93; N106 8.07 5.71 16.68; H107 7.25 5.76 17.28; H108 8.46 6.65 16.63; O116 8.87 3.59 16.18; H117 8.73 4.66 16.83; H118 8.17 3.02 16.57", "the path's end": "Si57 7.99 6.38 13.08; N61 9.02 5.13 13.75; N70 6.91 6.44 14.36; Si76 7.93 4.86 15.10; O78 6.55 3.90 14.91; N106 8.54 6.07 16.48; H107 8.35 5.72 17.41; H108 8.23 7.06 16.40; O116 8.76 3.67 16.02; H117 9.56 6.04 16.38; H118 8.11 3.12 16.50"}, "run_times": ["search for the step's paths with the learned potential PET-MAD and D3(BJ) (118 atoms): 3,456 s on 16 vCPUs (AMD EPYC).", "first guesses at the step's saddles with the learned potential PET-MAD and D3(BJ) (118 atoms): 497 s on 16 vCPUs (AMD EPYC).", "searches for saddles and their ends with a learned potential, and not DFT, 3 runs (118 atoms): 17 to 258 s each on one shared H100.", "turning groups about their bonds, with no energies: 2 s on 4 vCPUs (AMD EPYC).", "relaxations with a learned potential, and not DFT, 2 runs (114 to 118 atoms): 30 to 63 s each on one shared H100.", "checks of the proposed structures with the learned potential PET-MAD and D3(BJ), 2 runs (118 atoms): 54 to 223 s each on 8 vCPUs (AMD EPYC, Intel Xeon).", "r²SCAN+rVV10 relaxation in VASP, with the learned potential PET-MAD choosing the steps, 10 runs (114 to 118 atoms): 180 to 910 s each on 32 vCPUs (AMD EPYC, Intel Xeon).", "r²SCAN+rVV10 single point in VASP, after a rough start in RPBE, 13 runs (114 to 118 atoms): 185 to 361 s each on 32 vCPUs (AMD EPYC, Intel Xeon).", "r²SCAN+rVV10 relaxation of a molecule in VASP, with the learned potential PET-MAD choosing the steps, 2 runs (3 to 4 atoms): 92 to 113 s each on 8 vCPUs (AMD EPYC, Intel Xeon).", "r²SCAN+rVV10 single point of a molecule in VASP, after a rough start in RPBE, 2 runs (3 to 4 atoms): 86 to 108 s each on 8 vCPUs (AMD EPYC, Intel Xeon).", "r²SCAN+rVV10 search for saddles and their ends in VASP, with the learned potential PET-MAD choosing the steps, 2 runs (118 atoms): 1,511 to 6,450 s each on 32 vCPUs (AMD EPYC, Intel Xeon).", "search for the lowest product with the learned potential PET-MAD and D3(BJ) (118 atoms): 493 s on 16 vCPUs (AMD EPYC).", "rev-vdW-DF2 single point in VASP, after a rough start in RPBE, 6 runs (114 to 118 atoms): 130 to 180 s each on 16 vCPUs (AMD EPYC, Intel Xeon).", "RPBE single point in VASP, after a rough start in RPBE, 6 runs (114 to 118 atoms): 116 to 171 s each on 16 vCPUs (AMD EPYC, Intel Xeon).", "HSE06-D3(BJ) single point in VASP, after a rough start in RPBE, 6 runs (114 to 118 atoms): 194 to 346 s each on 32 vCPUs (AMD EPYC, Intel Xeon).", "rev-vdW-DF2 single point of a molecule in VASP, after a rough start in RPBE, 2 runs (3 to 4 atoms): 31 to 39 s each on 8 vCPUs (AMD EPYC).", "RPBE single point of a molecule in VASP, after a rough start in RPBE, 2 runs (3 to 4 atoms): 17 to 19 s each on 8 vCPUs (AMD EPYC).", "HSE06-D3(BJ) single point of a molecule in VASP, after a rough start in RPBE, 2 runs (3 to 4 atoms): 25 to 28 s each on 8 vCPUs (AMD EPYC).", "r²SCAN+rVV10 force constants by finite differences in VASP, 5 runs (114 to 118 atoms): 2,042 to 5,552 s each on 32 vCPUs (AMD EPYC, Intel Xeon).", "r²SCAN+rVV10 force constants by finite differences in VASP, 2 runs (3 to 4 atoms): 363 to 615 s each on 8 vCPUs (AMD EPYC)."]}